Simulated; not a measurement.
{"formula": "Y2RuSi2", "space_group": "C2/m", "property": "orbital make-up of the electronic states", "method": {"name": "r²SCAN, with Löwdin's projections of the states", "program": "our DFT code", "known_error": "In our tests on 61 crystals, our DFT code and VASP agreed within 0.05 eV on a centre and 1 point on a share nine times in ten, but another choice of orbitals often changes a share by 10 to 60% of itself, and typically moves a centre by 0.1 eV, or by 0.3 for an early metal's d and 0.7 for a metal's p."}, "notes": ["Our DFT code projects the states on free atoms' orbitals, made orthogonal by Löwdin's method, and our own script averages over energy, so counts and shares are approximate.", "A shell's centre is the mean energy of the middle 80% of its filled states, over all its element's atoms, and its marks are the means around their 10% and 90% points. Its count includes its share of the bonds, so a formally empty shell has one too.", "Energies are from the Fermi level, and states are counted down to −12 eV, or −17 for Y 4d and Si 3p. A shell may have gaps between its marks, so its centre is a mean and needn't be a level. Weight in a distant band can pull a mark far out, and the centre too.", "Densities of states are of both spins, and are converged to about 5%, except beside narrow peaks and in dips. Those at the Fermi level are averaged over about 0.1 eV, so beside a steep edge they take in its tail.", "The rest of the states lies in shells that aren't named, such as most elements' outer s, or in no orbital, as between the atoms. Most metals' empty p shells aren't projected on, so their neighbours' counts and shares take in part of that weight.", "The d shell of Y is wide enough to take in part of the neighbours' states, so its weight in the filled states and at the Fermi level can be too high."], "caution": "The crystal's structure or ground state is in some doubt; see the notes after the results.", "structure": {"cell": {"a": 10.661, "b": 4.212, "c": 10.07, "beta": 119.02}, "sites": [["Y", "4i", 0.0044, 0, 0.1761], ["Y", "4i", 0.1865, 0, 0.6073], ["Ru", "4i", 0.2708, 0, 0.1246], ["Si", "4i", 0.3503, 0, 0.9369], ["Si", "4i", 0.4981, 0, 0.6242]], "relaxed_in": "r²SCAN", "starting_structure": "a calculated one, made by putting other elements into a structure from the Materials Project or the Crystallography Open Database and relaxing it with the learned potential PET-OMat"}, "values": {"filled_shells": {"Y 4d": {"electrons_per_atom": 2.1, "centre_eV": -2.28, "lower_mark_eV": -6.8, "upper_mark_eV": -0.4}, "Ru 4d": {"electrons_per_atom": 7.5, "centre_eV": -2.53, "lower_mark_eV": -4.7, "upper_mark_eV": -0.9}, "Si 3p": {"electrons_per_atom": 2.9, "centre_eV": -2.99, "lower_mark_eV": -5.2, "upper_mark_eV": -1.0}}, "states_at_the_fermi_level_per_eV_per_atom": 0.51, "mean_states_per_eV_per_atom_in_ranges_from_the_fermi_level": {"−1.5 to 0 eV": 0.65, "−0.3 to 0 eV": 0.42, "0 to 0.3 eV": 0.52, "0 to 1.5 eV": 0.55}, "shares_at_the_fermi_level_percent": {"Y 4d": 56, "Ru 4d": 20, "Si 3p": 15, "the rest": 9}, "states_at_the_fermi_level_per_eV_per_atom_of_its_element": {"Y 4d": 0.71, "Ru 4d": 0.51, "Si 3p": 0.19}}, "ground_state": {"method": "r²SCAN", "program": "our DFT code", "energy_above_hull_meV_per_atom": 0, "magnetic_order": "ferromagnetic"}, "notes_on_the_results": {"notes": ["Within 1.5 eV of the Fermi level the density of states, per eV and atom and averaged over about 0.1 eV, is highest (0.88) at the lower end of that range. Within 1.5 eV of the Fermi level it is lowest (0.38) at the upper end of that range.", "The remaining notes are on the crystal's structure and ground state.", "DFT often gives a metal weak moments that the real one lacks, so this one's may not be real."]}, "run_times": {"this_property": ["Our DFT code, r²SCAN single point with density of states (10 atoms, 9×9×9 k-mesh, 17×17×17 k-mesh for the density of states, spin-polarised): 6.3 min on 16 vCPUs (AMD EPYC)."]}}